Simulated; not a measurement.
{"formula": "CaPt3O6", "space_group": "Cmmm", "property": "spin–orbit splittings at the band edges", "method": {"name": "r²SCAN with spin–orbit coupling", "program": "dft", "known_error": "In our tests on 11 semiconductors with no atom heavier than tellurium, r²SCAN's split-off energies were typically 5% under the measured ones (in Carrier and Wei, arXiv:cond-mat/0403409), while its gaps are usually too narrow, and its spin splittings have had only one test against measurement (Sakano et al., arXiv:1205.3005)."}, "notes": ["The bands, and so the gap, were made self-consistent with spin–orbit coupling, with no atom moved.", "The crystal has an inversion, which with time reversal keeps every level twofold, so no band's spins are split.", "Coordinates of k are in the reciprocal axes of the conventional cell."], "caution": "The crystal's structure or ground state is in some doubt; see the notes after the results.", "structure": {"cell": {"a": 7.228, "b": 10.181, "c": 3.228}, "sites": [["Ca", "2a", 0, 0, 0], ["Pt", "2b", 0.5, 0, 0], ["Pt", "4f", 0.25, 0.25, 0.5], ["O", "4j", 0, 0.1625, 0.5], ["O", "8p", 0.2059, 0.3699, 0]], "relaxed_in": "r²SCAN", "starting_structure": "a calculated one, made by putting other elements into a structure from the Materials Project or the Crystallography Open Database and relaxing it with the learned potential PET-OMat"}, "values": {"r²SCAN_gap_without_the_coupling_eV": 0.31, "r²SCAN_gap_with_the_coupling_eV": 0.26, "valence_top_at": "zone-boundary point k = (0.5, 0.5, 0.5)", "conduction_bottom_at": "zone-boundary point k = (0, 1, 0.5)", "valence_spin_splitting_meV": 0, "valence_spin_splitting_coefficient_α_eV_Å": 0, "conduction_spin_splitting_meV": 0, "conduction_spin_splitting_coefficient_α_eV_Å": 0}, "ground_state": {"method": "r²SCAN", "program": "dft", "energy_above_hull_meV_per_atom": 0, "magnetic_order": "none"}, "notes_on_the_results": {"notes": ["Without the coupling, neither edge is a threefold level that lies clear of the other bands, so no split-off energy is given.", "The remaining notes are on the crystal's structure and ground state.", "In r²SCAN, a gap as narrow as this crystal's is often half the real one, or less."]}, "run_times": {"this_property": ["r²SCAN+SOC single point with band energies (10 atoms, 144 k-points, with a search for the band edges over many further k-points): 12 s on 16 vCPUs (AMD EPYC)."]}}